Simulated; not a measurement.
{"property": "core-level binding energies and their shifts (XPS)", "surface": "hydroxylated monoclinic HfO₂(001), with 7.6 bridging OH per nm²", "species": "MoO2Cl2 (dichlorodioxomolybdenum), adsorbed whole. Its Mo is bonded to 1 O of the surface; 1 of its O is bonded to 1 Hf of the surface; 1 of its Cl is bonded to 1 Hf of the surface. It accepts 2 hydrogen bonds.", "structure_from": "r²SCAN+rVV10 in our DFT code relaxed it, after a search with a learned potential. It's the lowest structure found in which the adsorbate stays whole, and its reactions, which may lead lower, weren't searched for. In that functional it lies at -2.10 eV from the clean slab and the free adsorbate.", "series": ["Core levels after adsorption of compounds of Mo on hydroxylated monoclinic HfO₂(001), with 7.6 bridging OH per nm², changing the ligands", "Core levels after adsorption of MoO2Cl2 on hydroxylated HfO₂, changing its form and face", "Core levels after adsorption of MoO2Cl2 on monoclinic HfO₂(001), changing how the surface is ended"], "slab": "The slab was cut from the bulk crystal, with 4 trilayers, of which the lowest is held. Water was split on it, at places that were sought with the learned potential PET-MAD and ranked in r²SCAN+rVV10. Its back has the same ending, which is held too. Here its cell has 16 H, 74 O, 32 Hf, Mo and 2 Cl in all, on 1.06 nm², which makes 0.95 of the added species per nm².", "definition": "A binding energy is the energy that takes one electron out of that atom's core shell, with the other electrons relaxed and the nuclei held, as in the main line of an X-ray photoelectron spectrum (XPS). It counts from the clean face's vacuum level, with the substrate's own lines held where they are on the clean face, as spectra are aligned in practice. A measured spectrum counts from the sample's Fermi level, and so lies several eV lower, so it's the distances between the lines here, the substrate's included, that compare with one. A shift is this line less the other, so that a positive one is a higher binding energy. Its initial-state part is the change in the depth of the shell's Kohn–Sham level without a hole, and its final-state part is the rest, which is negative where the hole is better screened. Satellites, multiplets and vibrations are left out.", "method": "Plane-wave PAW DFT in VASP 6.6.1, in r²SCAN, HSE06 and PBEsol, all on that one structure, with a cutoff of 450 eV, real-space projectors, Gaussian smearing of 0.05 eV, the Γ point, and the Coulomb kernel cut off across the vacuum. The PAW files are H, O, Hf_sv_GW, Mo_sv and Cl_GW. Each energy is the difference of two self-consistent total energies, with and without the hole (ΔSCF). The hole is spherical and has no spin, and the rest of the core is frozen. The runs have no spin. The electron leaves the slab. Our own classical correction turns the thin slab, with a hole in every cell, into a thick solid with one hole. It treats the hole as a charge in a layered dielectric (after Komsa and Pasquarello, Phys. Rev. Lett. 110, 095505, 2013), whose permittivity is the slab's own answer to a field in r²SCAN. With a hole the bands' fillings are held, with few or no empty bands, so VASP's warnings of too few bands and of their order are expected. The energy is minimised until a step gains under 3 meV, or for at most 16 steps (twice, if those still gain over 30), in PBEsol from the ground state's orbitals, and then in each other functional from the last one's. That aims at the state which grows out of the ground state, though where the hole pulls an empty level down, electrons can drift into it. Charges are Bader's, from critic2, and count the hole's own. They're only a rough guide to a shift, since a hole makes its atom's basin swell, and the border between two atoms of one element moves easily. So a species' gain of Bader electrons overstates what the hole draws from the slab, most of all where its atom is bonded to the surface. A bond here is a distance within about 0.4 Å of the sum of two covalent radii.", "scale": "", "known_errors": "Our lab check was on OH, water and small molecules on oxides, half of them on TiO₂. r²SCAN missed 14 measured shifts between two lines of one element in one sample by 0.30 eV on average, or 11% of their mean size (HSE06 by 0.31 eV and PBEsol by 0.29 eV), and by 1.1 at most, and had the right sign in 14 of the 14 of 0.2 eV or more. It missed 4 distances between lines of unlike elements by 0.34 eV on average, or 0.16% (HSE06 by 0.26 eV and PBEsol by 0.53 eV), and by 0.5 at most. That met our own marks. It had no case like this one, with such a species on this sort of substrate, so these values' errors may be larger. A transition metal's own line in a compound is less sure: r²SCAN missed 6 measured shifts of Ti, Cr, Fe and Co between gases by 0.45 eV on average, or 18% (HSE06 by 0.30 eV). The scale of Mo and Hf is set in a metallic crystal, and carries over to other materials less well. On such scales r²SCAN's binding energies of gases were off from measurements by -0.1 to +0.1 eV for Sn, -1.2 to -0.3 eV for Ti, -1.1 to -0.3 eV for Cr, +0.3 to +0.4 eV for Fe and +0.2 to +0.9 eV for Co (at most 0.3%), and no other element was tested. A distance between such a line and another element's has that error too, and shifts between like compounds should be surer. On the molecules by which we chose the PAW files, r²SCAN's shifts differed on average from those of all-electron PySCF, whose whole core relaxes, by 0.17 eV for Mo (3%; 4 molecules; 0.04 eV in the final-state part alone), 0.09 eV for Cl (3%; 7 molecules; 0.03 eV in the final-state part alone), 0.03 eV for O (2%; 8 molecules; 0.05 eV in the final-state part alone) and 0.04 eV for Hf (2%; 3 molecules; 0.25 eV in the final-state part alone). In tests on a few insulators and semiconductors, a line moved by 0.03 eV on average and 0.16 at most with the holes twice as far apart, at the same coverage (21 holes, in PBEsol); by 0.03 eV on average and 0.10 at most with a thicker slab (9 holes, in PBEsol); by 0.01 eV on average and 0.08 at most with a finer k-mesh (15 holes, in PBEsol); by 0.03 eV on average and 0.13 at most with a cutoff of 600 eV and exact projectors (9 holes, in r²SCAN). Between our thin slabs of one compound, the distance of the substrate's own lines from each other varies by up to about 0.4 eV (0.7 in SrTiO₃). No shift of a surface species from a free molecule was checked against measurements, and such a one also has the error of the face's vacuum level. The lines are for this coverage, and include the field of the species in the other cells. In three PBEsol tests outside metals, a quarter of the coverage moved a line by 0.14 to 0.37 eV, or 14 to 27% of the species' change to the vacuum level. A line also depends on its structure: bonds 0.02 Å shorter moved one molecule's Hf 4f by 0.22 eV.", "substrate": {"about": "Its own lines are of a hole on one atom near the clean slab's middle, which is only 5 Å under its outermost atoms, moved by their initial-state shifts to the mean of that element's atoms there.", "binding_energy_eV": {"Hf 4f7/2": {"r²SCAN": 21.39, "HSE06": 21.39, "PBEsol": 21.0}, "O 1s": {"r²SCAN": 535.3, "HSE06": 535.31, "PBEsol": 535.4}}, "standard_deviation_of_those_atoms'_levels_in_r²SCAN_eV": {"Hf": 0.03, "O": 0.16}, "electronic_permittivity_in_the_slab's_middle_in_r²SCAN": 4.3, "change_of_the_vacuum_level_from_the_clean_face's_in_r²SCAN_eV": 0.58}, "lines": [{"line": "Mo 3d5/2", "atom": "Mo1", "which_is": "Mo in MoO2Cl2, bonded to 2 O and 2 Cl, and to O of the surface", "atoms_like_it_with_itself": 1, "bond_lengths_ang": {"O": [1.68, 1.75], "Cl": [2.28, 2.61], "surface O": [1.92]}, "height_over_the_clean_face's_outermost_heavy_atom_ang": 1.6, "doubt": "Its energy was slow to settle, probably as electrons drifted into a level that the hole pulls down. So every functional's value may include some or all of that transfer, and a measured line may be split, or lie higher. The functionals differ by over 1 eV, which is far more than usual.", "binding_energy_eV": {"r²SCAN": 237.91, "HSE06": 238.73, "PBEsol": 237.37}, "shifts": [{"from": "free MoO2Cl2's Mo bonded to 2 O and 2 Cl", "eV": {"r²SCAN": -1.7, "HSE06": -1.54, "PBEsol": -1.77}, "initial-state_part_in_r²SCAN_eV": 0.04, "final-state_part_in_r²SCAN_eV": -1.74}], "in_r²SCAN": {"bader_charge_without_and_with_the_hole_e": [2.58, 2.25], "species'_gain_of_bader_electrons_with_the_hole": 0.43, "correction_for_the_hole's_images_already_included_eV": 3.36}}, {"line": "Cl 2p3/2", "atom": "Cl2", "which_is": "Cl in MoO2Cl2, bonded to Mo, and to Hf of the surface", "atoms_like_it_with_itself": 1, "bond_lengths_ang": {"Mo": [2.61], "surface Hf": [2.93]}, "hydrogen_bonds": ["accepted from O, 2.25 Å from the H"], "height_over_the_clean_face's_outermost_heavy_atom_ang": 1.5, "binding_energy_eV": {"r²SCAN": 203.51, "HSE06": 203.56, "PBEsol": 203.55}, "shifts": [{"from": "free MoO2Cl2's Cl bonded to Mo", "eV": {"r²SCAN": -3.03, "HSE06": -3.03, "PBEsol": -3.02}, "initial-state_part_in_r²SCAN_eV": -1.7, "final-state_part_in_r²SCAN_eV": -1.33}], "in_r²SCAN": {"bader_charge_without_and_with_the_hole_e": [-0.66, 0.03], "species'_gain_of_bader_electrons_with_the_hole": 0.19, "correction_for_the_hole's_images_already_included_eV": 3.36}}, {"line": "O 1s", "atom": "O3", "which_is": "O in MoO2Cl2, bonded to Mo, and to Hf of the surface", "atoms_like_it_with_itself": 1, "bond_lengths_ang": {"Mo": [1.75], "surface Hf": [2.29]}, "height_over_the_clean_face's_outermost_heavy_atom_ang": 1.1, "binding_energy_eV": {"r²SCAN": 536.12, "HSE06": 536.18, "PBEsol": 536.18}, "shifts": [{"from": "the substrate's own line", "eV": {"r²SCAN": 0.82, "HSE06": 0.87, "PBEsol": 0.77}, "initial-state_part_in_r²SCAN_eV": 1.15, "final-state_part_in_r²SCAN_eV": -0.33}, {"from": "free MoO2Cl2's O bonded to Mo", "eV": {"r²SCAN": -2.27, "HSE06": -2.26, "PBEsol": -2.29}, "initial-state_part_in_r²SCAN_eV": -0.77, "final-state_part_in_r²SCAN_eV": -1.5}], "in_r²SCAN": {"bader_charge_without_and_with_the_hole_e": [-0.92, -0.63], "species'_gain_of_bader_electrons_with_the_hole": 0.28, "correction_for_the_hole's_images_already_included_eV": 3.38}}, {"line": "Cl 2p3/2", "atom": "Cl4", "which_is": "Cl in MoO2Cl2, bonded to Mo", "atoms_like_it_with_itself": 1, "bond_lengths_ang": {"Mo": [2.28]}, "height_over_the_clean_face's_outermost_heavy_atom_ang": 3.2, "binding_energy_eV": {"r²SCAN": 204.28, "HSE06": 204.37, "PBEsol": 204.27}, "shifts": [{"from": "free MoO2Cl2's Cl bonded to Mo", "eV": {"r²SCAN": -2.27, "HSE06": -2.22, "PBEsol": -2.3}, "initial-state_part_in_r²SCAN_eV": -0.96, "final-state_part_in_r²SCAN_eV": -1.31}], "in_r²SCAN": {"bader_charge_without_and_with_the_hole_e": [-0.48, 0.13], "species'_gain_of_bader_electrons_with_the_hole": 0.25, "correction_for_the_hole's_images_already_included_eV": 3.58}}, {"line": "O 1s", "atom": "O5", "which_is": "O in MoO2Cl2, bonded to Mo", "atoms_like_it_with_itself": 1, "bond_lengths_ang": {"Mo": [1.68]}, "hydrogen_bonds": ["accepted from O, 2.05 Å from the H"], "height_over_the_clean_face's_outermost_heavy_atom_ang": 2.4, "binding_energy_eV": {"r²SCAN": 536.55, "HSE06": 536.67, "PBEsol": 536.56}, "shifts": [{"from": "the substrate's own line", "eV": {"r²SCAN": 1.25, "HSE06": 1.36, "PBEsol": 1.16}, "initial-state_part_in_r²SCAN_eV": 1.56, "final-state_part_in_r²SCAN_eV": -0.31}, {"from": "free MoO2Cl2's O bonded to Mo", "eV": {"r²SCAN": -1.85, "HSE06": -1.77, "PBEsol": -1.9}, "initial-state_part_in_r²SCAN_eV": -0.36, "final-state_part_in_r²SCAN_eV": -1.49}], "in_r²SCAN": {"bader_charge_without_and_with_the_hole_e": [-0.77, -0.51], "species'_gain_of_bader_electrons_with_the_hole": 0.31, "correction_for_the_hole's_images_already_included_eV": 3.41}}, {"line": "Hf 4f7/2", "atom": "Hf6", "which_is": "surface Hf bonded to 6 O, and to O of the species", "atoms_like_it_with_itself": 1, "bond_lengths_ang": {"O": [2.02, 2.07, 2.09, 2.11, 2.23, 2.23], "species O": [2.29]}, "height_over_the_clean_face's_outermost_heavy_atom_ang": -1.1, "binding_energy_eV": {"r²SCAN": 21.77, "HSE06": 21.79, "PBEsol": 21.36}, "shifts": [{"from": "the substrate's own line", "eV": {"r²SCAN": 0.38, "HSE06": 0.4, "PBEsol": 0.36}, "initial-state_part_in_r²SCAN_eV": 0.27, "final-state_part_in_r²SCAN_eV": 0.11}], "in_r²SCAN": {"bader_charge_without_and_with_the_hole_e": [2.65, 2.8], "correction_for_the_hole's_images_already_included_eV": 3.09}}, {"line": "O 1s", "atom": "O7", "which_is": "surface O bonded to 2 Hf, and to Mo of the species", "atoms_like_it_with_itself": 1, "bond_lengths_ang": {"Hf": [2.11, 2.11], "species Mo": [1.92]}, "height_over_the_clean_face's_outermost_heavy_atom_ang": -0.3, "binding_energy_eV": {"r²SCAN": 535.98, "HSE06": 536.03, "PBEsol": 536.06}, "shifts": [{"from": "the substrate's own line", "eV": {"r²SCAN": 0.67, "HSE06": 0.72, "PBEsol": 0.66}, "initial-state_part_in_r²SCAN_eV": 0.7, "final-state_part_in_r²SCAN_eV": -0.03}], "in_r²SCAN": {"bader_charge_without_and_with_the_hole_e": [-1.19, -0.76], "correction_for_the_hole's_images_already_included_eV": 3.24}}, {"line": "Hf 4f7/2", "atom": "Hf8", "which_is": "surface Hf bonded to 6 O, and to Cl of the species", "atoms_like_it_with_itself": 1, "bond_lengths_ang": {"O": [1.95, 2.07, 2.11, 2.15, 2.16, 2.24], "species Cl": [2.93]}, "height_over_the_clean_face's_outermost_heavy_atom_ang": -1.1, "binding_energy_eV": {"r²SCAN": 21.33, "HSE06": 21.33, "PBEsol": 20.95}, "shifts": [{"from": "the substrate's own line", "eV": {"r²SCAN": -0.06, "HSE06": -0.06, "PBEsol": -0.06}, "initial-state_part_in_r²SCAN_eV": -0.23, "final-state_part_in_r²SCAN_eV": 0.17}], "in_r²SCAN": {"bader_charge_without_and_with_the_hole_e": [2.62, 2.77], "correction_for_the_hole's_images_already_included_eV": 3.06}}], "agreement_of_the_functionals": {"shifts_whose_sign_they_agree_on": 9, "shifts_whose_sign_they_disagree_on": 0, "other_shifts_within_0.1_eV_of_zero_in_one_or_more": 1, "their_mean_span": "0.09 eV, or 6% of the shifts' mean size"}, "clean_face's_top_atoms'_binding_energies_in_r²SCAN_eV": ["O bonded to H and 2 Hf, 0.0 Å deep: 536.45", "Hf bonded to 6 O, 1.2 Å deep: 21.38", "Hf bonded to 7 O, 1.5 Å deep: 21.54", "O bonded to 2 Hf, 0.3 Å deep: 534.67", "O bonded to 3 Hf, 1.7 Å deep: 535.20", "O bonded to 4 Hf, 2.8 Å deep: 535.68", "O bonded to H and 2 Hf, 0.7 Å deep: 536.60"], "structure": {"about": "In Å, with z along the outward normal. The atoms with lines are numbered, and the rest of the species and the slab's nearest atoms follow.", "cell_ang": [[10.179, 0.0, 0.0], [0.0, 10.368, 0.0], [0.0, 0.0, 25.0]], "atoms": ["Mo1 0.00 0.00 0.00", "Cl2 -2.61 -0.06 -0.12", "O3 1.66 -0.20 -0.52", "Cl4 -0.21 -1.55 1.65", "O5 -0.02 1.49 0.78", "Hf6 1.27 -0.71 -2.72", "O7 -0.37 0.30 -1.86", "Hf8 -3.89 -0.68 -2.68", "O -5.32 0.36 -1.86", "O 2.44 0.83 -3.32", "H 0.34 2.77 -0.77", "O 0.71 -2.17 -4.06", "O -2.64 0.83 -3.36", "O 3.00 -1.81 -2.31", "O -4.41 -2.16 -4.10", "Hf -0.92 1.89 -3.13", "O -4.80 -2.25 -1.54", "O -2.16 -1.94 -2.37", "O 0.17 0.35 -4.35", "O 0.19 -2.20 -1.47", "O -4.91 0.35 -4.39", "H -1.83 -1.64 -1.51", "H 3.54 -1.31 -1.66", "O 0.44 2.82 -1.73", "H -4.31 -2.86 -0.98", "H 0.71 -2.83 -0.95", "H -4.18 2.27 -1.04", "Hf -5.95 1.83 -3.02", "Hf -5.89 -3.37 -3.05", "Hf 1.76 1.46 -5.31", "Hf -3.36 1.45 -5.31", "Hf -0.83 -3.40 -3.07"]}, "run_times": ["the ground state of a slab in VASP, in PBEsol and then r²SCAN and then HSE06, with its answer to a field (125 atoms): 1,945 s on 16 vCPUs (AMD EPYC).", "a core hole of a slab in VASP, in PBEsol and then r²SCAN and then HSE06, 8 runs (125 atoms): 1,512 to 2,062 s each on 16 vCPUs (AMD EPYC, Intel Xeon)."]}